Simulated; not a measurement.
{"formula": "Ba2Ta6O15(TeO3)2", "space_group": "C2/m", "property": "effective masses", "method": {"name": "r²SCAN without spin–orbit coupling or phonons, as the bare bands' conductivity masses, averaged over each edge's carriers at 300 K", "program": "The DFT code and BoltzTraP2 26.3.1", "known_error": "We have no test on bands as narrow as its holes', whose masses depend strongly on the functional, and whose real carriers often hop as small polarons, while in our tests the electrons' masses of 12 semiconductors were 8% off HSE06's."}, "notes": ["A carrier's mass is the harmonic mean over directions.", "The distance to the next band is the least at one k-point, among the states within 0.1 eV of the edge.", "Spin–orbit coupling on its heavy atoms can change the masses markedly.", "Values are capped at 50 mₑ. A heavier mass is only rough, and the interpolation's noise can make it far too light.", "Coordinates of k are in the reciprocal axes of the conventional cell.", "The remaining notes are on the crystal's structure and ground state.", "In a wide-gap oxide of Ti, V, Nb, Ta, Mo or W, the gap in r²SCAN is typically 0 to 15% below the measured edge of absorption, by our tests."], "structure": {"cell": {"a": 16.751, "b": 5.694, "c": 9.613, "beta": 96.77}, "sites": [["Ba", "4i", 0.1372, 0, 0.5283], ["Ta", "4i", 0.0996, 0, 0.9192], ["Ta", "4i", 0.3236, 0, 0.8264], ["Ta", "4i", 0.4793, 0, 0.3355], ["Te", "4i", 0.2748, 0, 0.2481], ["O", "2a", 0, 0, 0], ["O", "4h", 0, 0.2791, 0.5], ["O", "4i", 0.2093, 0, 0.8479], ["O", "4i", 0.358, 0, 0.3975], ["O", "4i", 0.4181, 0, 0.721], ["O", "8j", 0.066, 0.2412, 0.7792], ["O", "8j", 0.1454, 0.2487, 0.0536], ["O", "8j", 0.218, 0.2404, 0.3307]], "relaxed_in": "r²SCAN", "starting_structure": "a measured one from the Crystallography Open Database"}, "values": {"electron_mass_mₑ": 1.0, "electron_masses_by_direction_mₑ": {"along b": 0.55, "at 5° from a": 1.4, "at 5° from the normal to the ab plane": 3.0}, "electron_density_of_states_mass_mₑ": 2.3, "effective_density_of_conduction_states_at_300_K_per_cm3": 8.9e+19, "conduction_bottom_at": "near k = (0, 0.07, 0.5)", "distance_to_the_next_conduction_band_eV": 0.0, "hole_mass_mₑ": 4.3, "hole_masses_by_direction_mₑ": {"along a": 2.0, "along b": 4.9, "normal to the ab plane": "over 50"}, "hole_density_of_states_mass_mₑ": 5.6, "effective_density_of_valence_states_at_300_K_per_cm3": 3.3e+20, "valence_top_at": "zone-boundary point k = (1, 0, −0.5)", "distance_to_the_next_valence_band_eV": 0.02}, "ground_state": {"method": "r²SCAN", "program": "dft", "energy_above_hull_meV_per_atom": 0, "magnetic_order": "none"}, "notes_on_the_results": {"notes": ["Holes, whose edge lies at the zone-boundary point k = (1, 0, −0.5): 2.04 mₑ along a, 4.87 along b and 92 normal to the ab plane, with a harmonic mean of 4.25. Their density-of-states mass, with all bands and valleys, is 5.61 mₑ. At the edge's own wavevector, the next band lies 0.12 eV lower. Among the states within 0.1 eV of the edge, that vertical distance falls to about 0.02 eV."]}, "run_times": {"this_property": ["r²SCAN single point with band energies, 6 runs (31 atoms, 24 k-points): from 13 s (bands at 36 k-points) to 48 s (bands at 320 k-points) on 16 vCPUs (AMD EPYC), summing to 3.6 min.", "r²SCAN single point with band energies (31 atoms, 24 k-points, bands at 1 k-point): 22 s on 4 vCPUs (AMD EPYC).", "BoltzTraP2, band interpolation and Boltzmann transport (31 atoms, 11 bands, 765 irreducible k-points): 25 s on 4 vCPUs (AMD EPYC).", "Together these used 62 vCPU-minutes."]}}